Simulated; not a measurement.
{"formula": "MnSiO3", "space_group": "P2_1/c", "property": "barrier to an ion's migration", "of": {"ion": "Mn", "charge": 2, "mechanism": "interstitial", "path": "the easiest"}, "method": {"name": "HSE06 in a supercell, on paths from nudged elastic bands in the learned potential PET-OMat", "program": "The DFT code, with UPET 0.3.1 and ASE 3.30 for the paths", "known_error": "In our tests on 21 barriers of charged defects in insulators, nearly all of them vacancies, HSE06 missed the measured one by 0.16 eV on average and was too low in 17, where r²SCAN missed by 0.13 eV; none of those tests was on a magnet."}, "notes": ["The barrier is the least energy, above the lowest form of one isolated interstitial, at which the hops that were found join into an endless path. The energy to make the interstitial, its binding to other defects, and zero-point motion are left out.", "The potential's own figures, the hops' lengths and the size corrections come from structures that the learned potential PET-OMat relaxed and DFT didn't. The potential was trained on PBE, and has no notion of charge.", "Each energy has its own size correction, for the strain between the defect and its periodic copies, which the potential finds in a cell of 320 atoms. By a sum over point charges, the charge's interaction with its copies makes the barrier too low by about 0.6 eV divided by the static permittivity, which wasn't calculated.", "HSE06 samples the supercell's whole zone with one special k-point.", "An element's sites are numbered in the order in which the structure lists them.", "The search follows a limited number of forms and hops, and can miss a lower path.", "Fixed settings of the search for hops, unless a run says otherwise: BFGS relaxes the defect's forms to 0.015 eV/Å or for 150 steps, whichever comes first. Each hop is first relaxed halfway along, in up to 5 of the roomiest ways past the atoms in between. Only hops that may bear on a barrier, and a few more, get a band, by one of those ways. Another way gets one only if its middle lies below that band's top, so a lower way can be missed. A band starts with 5 to 9 images between its ends, and has springs of 1 eV/Å² and the improved tangent. FIRE moves it to 0.3 eV/Å or for 25 steps, and then, with its top image climbing and looser limits for the others, to 0.04 eV/Å or for 80 steps. A band that passes a resting place is split there. A top image that hasn't settled is then moved on its own, by BFGS. A hop is given up if its ends relax to other places, if over 0.12 eV/Å is left on its top image, or if an atom jumps over 2.2 Å between images. In a larger cell BFGS relaxes each form and saddle to 0.01 eV/Å or for 110 steps, with a saddle kept from moving along its unstable mode, or along its band if none is found. It counts as lost there if its fastest atom's distance to one of its 4 nearest neighbours changes by over 0.3 Å. Any band still running 120 minutes into the search is stopped, and so is any relaxation at 180 minutes.", "Fixed settings of the denser bands in PET-OMat: up to 12 hops that still have no saddle, and may decide the easiest path or the barrier that was asked for, get such bands from two starts, and keep the lower. Those have 7 to 35 images between their ends, whatever number the run has set, and springs of 5 eV/Å². FIRE moves them whole for up to 250 steps, and only then do their top images climb, by BFGS. They are given up 220 minutes into the search, and in this potential the search's other two limits on time are 180 minutes longer than usual.", "Fixed settings of DFT's correction of a hop: it takes up to 10 quasi-Newton steps, which start from the potential's force constants and move no atom over 0.2 Å. They end once the next is predicted to change the energy by under 0.02 eV, or 0.06 after the last that is allowed, and that change is added. A saddle whose first forces reach 0.15 eV/Å (rms) is also tested by a step off it, if any step is left. HSE06 takes its own such steps after the semilocal functional's, from that one's geometry and force constants wherever it has settled the cell.", "The remaining notes are on the crystal's structure and ground state.", "The measured crystal that matches it was made under high pressure, and may be only metastable at normal pressure.", "In our tests on oxides of divalent Mn or Ni, the gap in r²SCAN with a U was mostly too narrow, by up to 1.8 eV.", "r²SCAN+U can choose the wrong magnetic order, or give one to a crystal that really has none."], "caution": "Some of these results are doubtful; see the notes after them.", "values": {"barrier_eV": 1.6, "path_crosses_the_crystal": "along [101]", "hops_calculated_in_DFT": [{"between": "two like forms of the interstitial", "atoms_move_by_Å": [3.46, 1.76, 1.76], "saddle_above_the_lowest_form_eV": 1.54}, {"between": "two like forms of the interstitial", "atoms_move_by_Å": [3.26, 1.11, 1.11], "saddle_above_the_lowest_form_eV": 1.6}], "neighbours_of_the_ion_that_moves_farthest": {"at_the_limiting_saddle": "3 O at 1.93 to 2.25 Å, 1 more O at 2.31 Å and 2 Si at 2.44 Å", "nearest_other_atom_there": "O at 2.72 Å", "nearest_O_there_had_they_not_moved": "1.78 to 2.31 Å"}, "size_correction_in_the_barrier_eV": 0.11, "by_the_learned_potential_alone": {"barrier_eV": 1.67, "energies_along_the_limiting_hop_without_size_correction_eV": [0.0, 0.3, 1.03, 1.56, 1.05, 0.33, 0.02], "limiting_hop_bows_by_Å": 0.1}}, "structure": {"cell": {"a": 9.616, "b": 9.234, "c": 5.318, "beta": 102.89}, "sites": [["Mn", "4e", 0.2481, 0.0122, 0.4797], ["Mn", "4e", 0.249, 0.649, 0.4836], ["Si", "4e", 0.0505, 0.1653, 0.8004], ["Si", "4e", 0.4552, 0.1628, 0.2414], ["O", "4e", 0.1013, 0.213, 0.1081], ["O", "4e", 0.1225, 0.6593, 0.77], ["O", "4e", 0.1297, 0.0182, 0.7548], ["O", "4e", 0.3722, 0.6615, 0.1945], ["O", "4e", 0.3801, 0.0071, 0.2187], ["O", "4e", 0.3968, 0.2404, 0.4792]], "relaxed_in": "r²SCAN+U (U = 1.7 eV on Mn)", "starting_structure": "a measured one from the Crystallography Open Database"}, "ground_state": {"method": "r²SCAN+U", "program": "dft", "energy_above_hull_meV_per_atom": 0, "magnetic_order": "antiferromagnetic"}, "notes_on_the_results": {"notes": ["The supercell has 80 atoms and repeats every 9.9 Å, with the crystal's lattice held. The interstitial is made by adding Mn²⁺, against a uniform background charge, so no polaron goes with it. The lattice is r²SCAN+U's, and HSE06's own could give another barrier. The potential has no notion of charge, so its own energies may be those of another charge.", "As the potential relaxes it, without DFT, the interstitial is a pair of Mn atoms 2.80 Å apart, in place of one on a site of Mn1.", "For comparison, r²SCAN+U by the DFT code puts the limiting saddle 1.68 eV above the same form of the interstitial, with the same correction for the cell's size, where HSE06 has 1.60.", "The supercell's net moment is 5.0 μB with the interstitial at rest, and 5.0 at the saddle, where the moving Mn has 3.9. Each was started from one pattern of spins, and other states of the spins or orbitals, which weren't searched, could shift the barrier. Hops that differ only in the spins of their two sites count as one, so another of them may be lower.", "On the interstitial as r²SCAN+U had relaxed it, HSE06 found forces of 0.09 eV/Å (rms), and took 1 step, which moved atoms by up to 0.06 Å. On the saddle as r²SCAN+U had relaxed it, HSE06 found forces of 0.09 eV/Å (rms), and took 1 step, which moved atoms by up to 0.05 Å.", "Of 13 candidate hops, the potential has a finished band for 12. With no correction for the cell's size, it has the limiting hop's top at 1.56 eV. The lowest hops that this calculation left to the potential are one in which 3 atoms move together, by 3.95, 1.11 and 1.11 Å, with its top at 1.86 eV; one in which 3 atoms move together, by 5.71, 1.76 and 1.76 Å, at 2.32 eV by a path that bows 2.5 Å; one in which 3 atoms move together, by 4.39, 1.76 and 1.11 Å, at 2.54 eV. Those with no finished band include one in which 3 atoms move, by 5.12, 1.11 and 1.11 Å, whose roughly relaxed middle lies at 2.62 eV.", "For such a defect a potential can be much farther from DFT than for a simple ion in a salt. To the potential this lattice is squeezed, with a mean pressure of 3.7 GPa, which can shift its own values. PET-OMat learned the oxides and fluorides of Mn with a Hubbard U. PET-OMat takes no spins as input, and learned mostly from parallel ones.", "In the supercell the potential has 1.56 eV for the saddle that limits its own easiest path, and on the same structures, with no atom moved, a second potential, MACE-MPA-0, has 1.47 eV."]}, "run_times": {"this_property": ["PBEsol+U single point (40 atoms, 6 k-points, spin-polarised): 16 s on 4 vCPUs (AMD EPYC).", "HSE06 single point, 9 runs (spin-polarised): from 46 s (40 atoms, 4 k-points) to 82 s (81 atoms, 1 k-point, charged cell) on 16 vCPUs (AMD EPYC), summing to 10 min.", "r²SCAN+U single point, 9 runs (spin-polarised): from 18 s (40 atoms, 4 k-points) to 53 s (81 atoms, 1 k-point, charged cell) on 4 vCPUs (AMD EPYC), summing to 6.5 min.", "The learned potential PET-OMat, relaxations and nudged elastic bands for an interstitial's hops, then single points of the smaller cell in MACE-MPA-0 (81 atoms, at least 12 paths, minima and saddles relaxed again with 321 atoms): 90 min on 16 vCPUs (AMD EPYC).", "The learned potential PET-OMat, finite-difference Hessian to precondition DFT's steps, 3 runs (81 atoms): 61 to 68 s each on 4 vCPUs (AMD EPYC), summing to 3.2 min.", "Together these used 27 vCPU-hours."]}}